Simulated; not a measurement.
{"formula": "Li2Cu2IrO6", "space_group": "C2/m", "property": "band gap", "method": {"name": "HSE06, without phonons or spin–orbit coupling", "program": "dft", "known_error": "In our tests on 44 magnetic insulators of 3d metals, HSE06 missed the measured gap, mostly an edge of absorption, by 0.7 eV on average, and was usually too wide."}, "notes": ["Whether the gap is direct is judged in the zone of the magnetic cell, which is twice as large as the crystal's primitive cell and folds its bands.", "HSE06 with spin–orbit coupling isn't set up here for magnets.", "Spin–orbit coupling, which is left out, may change this gap.", "The remaining notes are on the crystal's structure and ground state.", "r²SCAN binds monovalent Cu in oxides too weakly against divalent Cu and the metal, by about 0.1 eV for each Cu atom in our test against measurement. So it makes Cu₂O unstable against CuO and Cu, though the real one is stable.", "The magnetic orders were compared without spin–orbit coupling, which is strong on Ir, and can change which is lowest.", "r²SCAN can choose the wrong magnetic order, or give one to a crystal that really has none."], "caution": "Some of these results are doubtful; see the notes after them.", "structure": {"cell": {"a": 5.576, "b": 8.539, "c": 5.277, "beta": 115.89}, "sites": [["Li", "4g", 0, 0.1835, 0], ["Cu", "4h", 0, 0.3378, 0.5], ["Ir", "2c", 0, 0, 0.5], ["O", "4i", 0.2331, 0, 0.3064], ["O", "8j", 0.2091, 0.1685, 0.7375]], "relaxed_in": "r²SCAN", "starting_structure": "a calculated one, made by putting other elements into a structure from the Materials Project or the Crystallography Open Database and relaxing it with the learned potential PET-OMat"}, "values": {"band_gap_eV": 1.63, "gap_type": "indirect", "least_direct_gap_eV": 1.79, "band_gap_with_spin_orbit_eV": null}, "ground_state": {"method": "r²SCAN", "program": "dft", "energy_above_hull_meV_per_atom": 60, "band_gap_eV": 0.39, "band_gap_with_spin_orbit_eV": 0.24, "magnetic_order": "antiferromagnetic"}, "notes_on_the_results": {"notes": ["HSE06 can hold up moments and open a false gap in a compound of a 4d or 5d metal that is really a metal, as many ruthenates and molybdates are."]}, "run_times": {"this_property": ["HSE06 single point with band energies (22 atoms, 32 k-points, bands at 2 k-points, spin-polarised): 38 s on 16 vCPUs (Intel Xeon)."]}}